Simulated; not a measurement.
{"formula": "Hf2Cu2Al3", "space_group": "Cmcm", "property": "optical response and colour of a metal", "method": {"name": "r²SCAN", "program": "dft", "known_error": "In our tests on 21 metals, its reflectance near 633 nm missed the measured one by 4 percentage points in the median, but by 19 to 28 in copper, TiN and AuAl₂, and in an earlier test by 38 in VN."}, "notes": ["The spectrum is that of independent particles, without local fields or spin–orbit coupling. The free electrons' damping isn't calculated, but taken as 0.1 eV. The transitions between bands are smeared by 0.1 eV, and their lifetimes, which would smooth peaks and dips, are left out.", "A reflectance is a flat surface's at normal incidence, and the colour is that of its mirror reflection in daylight. They and ε are means over polarisations. The film is free-standing and has that mean ε, and the sunlight is AM1.5G. The sphere is far smaller than the wavelength, and a value for a range is a mean over photon energy.", "r²SCAN puts the filled d bands of Cu too high, so any transitions from them begin too low, in a true metal by some tenths of an eV.", "The lowest plasmon is taken as the first energy at which ε₁ rises through zero with an ε₂ under 2, or under 5 if that zero is sharp. The strongest peak of energy loss can lie far higher. Over 8 eV ε₁ often grazes zero, so the plasmon can be many eV wide, and another zero could have counted. Its energy hasn't been tested against measurement."], "structure": {"cell": {"a": 4.196, "b": 18.555, "c": 5.801}, "sites": [["Hf", "4c", 0, 0.0161, 0.25], ["Hf", "4c", 0, 0.8472, 0.25], ["Cu", "8f", 0, 0.2862, 0.0021], ["Al", "4c", 0, 0.1751, 0.25], ["Al", "8f", 0, 0.4226, 0.0121]], "relaxed_in": "r²SCAN", "starting_structure": "a calculated one from the Alexandria database"}, "values": {"unscreened_plasma_energy_of_free_electrons_eV": 3.28, "least_unscreened_plasma_energy_over_polarisations_eV": 2.7, "polarisation_of_plasmon_and_onset": "along c", "lowest_plasmon_eV": 16.19, "interband_onset_eV": null, "reflectance_percent": {"450 nm": 53, "550 nm": 57, "633 nm": 57, "650 nm": 57}, "permittivity_at_633_nm": {"ε1": 0.12, "ε2": 25}, "interband_ε2": {"0.5 eV": 59, "0.75 eV": 45, "1 eV": 37, "1.25 eV": 32, "1.5 eV": 26, "2 eV": 25, "3 eV": 17, "5 eV": 9.0}, "colour_CIELAB": {"L*": 80, "a*": 0, "b*": 4, "C*": 4}, "sunlight_absorbed_by_an_opaque_piece_percent": 42, "daylight_through_a_10_nm_film_percent": 20, "width_of_hyperbolic_range_eV": 0.0, "absorption_of_a_small_sphere_in_water_um2_per_um3": {"400 to 700 nm": 13, "700 to 1350 nm": 4.6}, "mean_interband_ε2_from_800_to_2500_nm": 38}, "ground_state": {"method": "r²SCAN", "program": "dft", "energy_above_hull_meV_per_atom": 111, "magnetic_order": "none"}, "notes_on_the_results": {"notes": ["The free electrons' plasma energy is 3.28 eV (2.9 along a, 2.7 along b and 4.1 along c). The plasmon is given for light polarised along c, where the crystal conducts best. That polarisation's ε₁ first rises through zero at 0.99 eV, but with an ε₂ of 28 that is too damped to count as a plasmon. The lowest zero that is sharp, or has little loss, is the plasmon at 16.19 eV.", "For light polarised along c, the ε₂ of the transitions between bands is already over 1 at 0.3 eV, the lowest energy that is looked at, so no onset is given. A clear window, in which it stays under 1 just above the plasmon, is looked for only where the plasmon lies under 5 eV.", "At 633 nm, by axis, ε is 4.9 + 21i along a, −0.81 + 28i along b and −3.8 + 27i along c. Depending on the polarisation, it reflects 51% along a, 60% along b and 61% along c, a contrast of 10 points.", "The absorption of a small sphere of it in water has no strong, clear peak between 0.5 and 5 eV, but rises to 58 μm² per μm³ by 5 eV. The sphere's plasmon needs ε₁ near −3.5 and a small ε₂.", "From 1.77 eV to 3.12 eV, ε₁ is negative for one polarisation and positive for another, and that is the widest of several such stretches. But to count as hyperbolic it has to be larger in size than ε₂ in both, and no such range is 0.05 eV wide. Within that stretch it comes nearest at 2.64 eV, where ε is 5.2 + 18i along a, −5.8 + 17i along b and −2.0 + 16i along c."]}, "run_times": {"this_property": ["r²SCAN single point with independent-particle optics (14 atoms, 288 k-points, 189 bands, k·p interpolation between the k-points): 4.5 min on 4 vCPUs (Intel Xeon)."]}}